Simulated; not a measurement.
{"formula": "LaS2", "space_group": "P2_1/c", "property": "effective masses", "method": {"name": "r²SCAN without spin–orbit coupling or phonons, as the bare bands' conductivity masses, averaged over each edge's carriers at 300 K", "program": "The DFT code and BoltzTraP2 26.3.1", "known_error": "In our tests against HSE06 with spin–orbit coupling, r²SCAN's mean masses were 8% off for the electrons of 12 semiconductors and 13% off for the holes of nine, which were mostly too light."}, "notes": ["A carrier's mass is the harmonic mean over directions.", "The distance to the next band is the least at one k-point, among the states within 0.1 eV of the edge.", "Spin–orbit coupling splits a degenerate valence top, and can make the holes' density-of-states mass lighter.", "Coordinates of k are in the reciprocal axes of the conventional cell."], "structure": {"cell": {"a": 8.215, "b": 4.149, "c": 8.226, "beta": 90.08}, "sites": [["La", "4e", 0.2232, 0.2082, 0.3695], ["S", "4e", 0.1347, 0.7352, 0.1261], ["S", "4e", 0.4974, 0.65, 0.3954]], "relaxed_in": "r²SCAN", "starting_structure": "a calculated one from the Materials Project"}, "values": {"electron_mass_mₑ": 0.45, "electron_masses_by_direction_mₑ": {"at 2° from the normal to the ab plane": 0.38, "along b": 0.4, "at 2° from a": 0.64}, "electron_density_of_states_mass_mₑ": 0.45, "effective_density_of_conduction_states_at_300_K_per_cm3": 7.6e+18, "conduction_bottom_at": "Γ", "distance_to_the_next_conduction_band_eV": 1.16, "hole_mass_mₑ": 0.56, "hole_masses_by_direction_mₑ": {"along c": 0.31, "along b": 0.51, "along a": 6.6}, "hole_density_of_states_mass_mₑ": 2.0, "effective_density_of_valence_states_at_300_K_per_cm3": 6.8e+19, "valence_top_at": "zone-boundary point k = (0.5, 0.5, −0.5)", "distance_to_the_next_valence_band_eV": 0.0}, "ground_state": {"method": "r²SCAN", "program": "dft", "energy_above_hull_meV_per_atom": 0, "magnetic_order": "none"}, "notes_on_the_results": {"notes": ["Two bands meet at the valence top.", "The remaining notes are on the crystal's structure and ground state.", "At its size, the gap in r²SCAN is typically 20 to 40% too narrow, by our tests, and can be under half the real one."]}, "run_times": {"this_property": ["r²SCAN single point with band energies, 6 runs (12 atoms, 80 k-points): from 11 s (bands at 59 k-points) to 38 s (bands at 320 k-points) on 16 vCPUs, summing to 2.1 min.", "BoltzTraP2, band interpolation and Boltzmann transport (12 atoms, 3 bands, 817 irreducible k-points): 22 s on 4 vCPUs (Intel Xeon).", "Together these used 35 vCPU-minutes."]}}